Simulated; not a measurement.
{"material": "amorphous Dy₀.₇Hf₀.₃O₁.₆₅ on GaN", "family": "amorphous insulators on GaN and silicon carbide", "design": {"channel": "GaN", "host": "Dy", "guest": "Hf", "share": 0.3, "nitrogen": 0}, "what": "one periodic stack of amorphous Dy₀.₇Hf₀.₃O₁.₆₅ and GaN(0001), with two interfaces", "formula": "Dy28Ga120Hf12H18N120O75", "method": "Quenched from the melt with the learned potential PET-MAD, and partly relaxed in r²SCAN (our DFT code) with the channel's inner planes held. The barriers use this stack's line-up, HSE06 edges for the channel, and dielectric-dependent PBE0 edges for the vibrating glass. The channel is two mirrored halves, whose backs are capped with hydrogen and face each other across a gap.", "check_against_measurements": {"summary": "Barriers for holes were compared with 18 photoemission values from three groups, mostly of simple oxides on GaN. A change of insulator within one group's values was 0.63 eV off, against 1.03 eV for predicting no change, but among the metal oxides alone it was hardly better than predicting no change. Barriers for electrons failed the same check (1.6 eV off, no better than no change), and oxynitrides, the interface's own dipole and the other properties are unchecked.", "properties": {"barrier for holes": {"bar": "missed, with an error in a change of 0.63 eV, where 0.5 was allowed and predicting no change gives 1.03", "least_change_taken_as_resolved": "0.65 eV"}}, "failed": {"barrier for electrons": "an error in a change of 1.63 eV, against a bar of 0.50 and 1.60 for predicting no change"}}, "known_limit": "Against 12 measured cases on GaN and SiC, ten of this method's conduction edges were within about 0.8 eV, as often high as low. MgO's was about 3 eV too low, and that of an oxide of Al and Ti 1.5 eV too high. So a change in the barrier for electrons between insulators was no better than predicting none. Where our DFT code holds a lanthanide's 4f shell in the core, it uses pslibrary's PAW files with an added f projector. That projector was set by agreement with VASP, so a repeat in VASP isn't wholly independent.", "caveats": ["The learned potential treated Dy as Y. DFT has Dy with its 4f shell in the core, so the edges leave out any 4f levels.", "By our own rule, a cell is partly crystallised if its cations' strongest Bragg peak is over half a perfect crystal's. Glassy ones have 0.15 to 0.4 of it, and some lie between.", "The hybrid's gaps of these glasses can miss those of real films by about 2 eV either way. Silica's is 9.9 eV against a measured 8.9 (Afanas'ev and Stesmans, 2000), and MgO's barriers on GaN are 2.3 eV for holes and 0.1 for electrons, against a measured 1.2 and 2.8 (Supardan and colleagues, 2019)."], "quench_ps": 13.8, "partly_crystallised": false, "strongest_bragg_peak_of_the_cations": 0.348, "barriers_ev": {"electrons": 1.25, "holes": 1.466}, "r2scan_gap_at_one_k_point_ev": 2.356, "largest_force_left_ev_angstrom": 0.049, "structure_from_learned_potential": {"lattice_angstrom": [[9.567, 5.524, 0.0], [-9.567, 5.524, 0.0], [0.0, 0.0, 48.072]], "sites_fractional": [["Ga", 0.9996, 0.5006, 0.583], ["Ga", 0.1664, 0.8381, 0.5853], ["Ga", 0.0059, 0.0132, 0.5824], ["Ga", 0.1776, 0.3461, 0.5836], ["Ga", 0.3368, 0.674, 0.5816], ["Ga", 0.3356, 0.1723, 0.586], ["Ga", 0.5084, 0.5005, 0.5821], ["Ga", 0.6668, 0.831, 0.582], ["Ga", 0.504, 0.0019, 0.5867], ["Ga", 0.6706, 0.3363, 0.5861], ["Ga", 0.8345, 0.6693, 0.5821], ["Ga", 0.8338, 0.1651, 0.5841], ["N", 0.1655, 0.6711, 0.5704], ["N", 0.3367, 0.0035, 0.5728], ["N", 0.1744, 0.1764, 0.5699], ["N", 0.3432, 0.5085, 0.5695], ["N", 0.5042, 0.8409, 0.5697], ["N", 0.5032, 0.3305, 0.5707], ["N", 0.6698, 0.6686, 0.5686], ["N", 0.8339, 0.0007, 0.5699], ["N", 0.6677, 0.1691, 0.5717], ["N", 0.8333, 0.5009, 0.5701], ["N", 0.0028, 0.8409, 0.5709], ["N", 0.0029, 0.3331, 0.571], ["Ga", 0.1661, 0.6675, 0.5297], ["Ga", 0.3343, 0.0007, 0.531], ["Ga", 0.1686, 0.1684, 0.5297], ["Ga", 0.3346, 0.5009, 0.5293], ["Ga", 0.5007, 0.8352, 0.5295], ["Ga", 0.5004, 0.332, 0.5301], ["Ga", 0.6669, 0.6669, 0.5288], ["Ga", 0.8334, 0.0003, 0.5295], ["Ga", 0.6662, 0.1669, 0.5306], ["Ga", 0.8325, 0.4992, 0.5297], ["Ga", 0.0008, 0.8344, 0.5299], ["Ga", 0.0004, 0.3328, 0.53], ["N", 0.0, 0.5, 0.5163], ["N", 0.1667, 0.8333, 0.5163], ["N", 0.0, 0.0, 0.5163], ["N", 0.1667, 0.3333, 0.5163], ["N", 0.3333, 0.6667, 0.5163], ["N", 0.3333, 0.1667, 0.5163], ["N", 0.5, 0.5, 0.5163], ["N", 0.6667, 0.8333, 0.5163], ["N", 0.5, 0.0, 0.5163], ["N", 0.6667, 0.3333, 0.5163], ["N", 0.8333, 0.6667, 0.5163], ["N", 0.8333, 0.1667, 0.5163], ["Ga", 0.0, 0.5, 0.4756], ["Ga", 0.1667, 0.8333, 0.4756], ["Ga", 0.0, 0.0, 0.4756], ["Ga", 0.1667, 0.3333, 0.4756], ["Ga", 0.3333, 0.6667, 0.4756], ["Ga", 0.3333, 0.1667, 0.4756], ["Ga", 0.5, 0.5, 0.4756], ["Ga", 0.6667, 0.8333, 0.4756], ["Ga", 0.5, 0.0, 0.4756], ["Ga", 0.6667, 0.3333, 0.4756], ["Ga", 0.8333, 0.6667, 0.4756], ["Ga", 0.8333, 0.1667, 0.4756], ["N", 0.1667, 0.6667, 0.4623], ["N", 0.3333, 1.0, 0.4623], ["N", 0.1667, 0.1667, 0.4623], ["N", 0.3333, 0.5, 0.4623], ["N", 0.5, 0.8333, 0.4623], ["N", 0.5, 0.3333, 0.4623], ["N", 0.6667, 0.6667, 0.4623], ["N", 0.8333, 1.0, 0.4623], ["N", 0.6667, 0.1667, 0.4623], ["N", 0.8333, 0.5, 0.4623], ["N", 0.0, 0.8333, 0.4623], ["N", 1.0, 0.3333, 0.4623], ["Ga", 0.1667, 0.6667, 0.4216], ["Ga", 0.3333, 1.0, 0.4216], ["Ga", 0.1667, 0.1667, 0.4216], ["Ga", 0.3333, 0.5, 0.4216], ["Ga", 0.5, 0.8333, 0.4216], ["Ga", 0.5, 0.3333, 0.4216], ["Ga", 0.6667, 0.6667, 0.4216], ["Ga", 0.8333, 1.0, 0.4216], ["Ga", 0.6667, 0.1667, 0.4216], ["Ga", 0.8333, 0.5, 0.4216], ["Ga", 0.0, 0.8333, 0.4216], ["Ga", 1.0, 0.3333, 0.4216], ["N", 0.0, 0.5, 0.4083], ["N", 0.1667, 0.8333, 0.4083], ["N", 0.0, 0.0, 0.4083], ["N", 0.1667, 0.3333, 0.4083], ["N", 0.3333, 0.6667, 0.4083], ["N", 0.3333, 0.1667, 0.4083], ["N", 0.5, 0.5, 0.4083], ["N", 0.6667, 0.8333, 0.4083], ["N", 0.5, 0.0, 0.4083], ["N", 0.6667, 0.3333, 0.4083], ["N", 0.8333, 0.6667, 0.4083], ["N", 0.8333, 0.1667, 0.4083], ["Ga", 0.0, 0.5, 0.3676], ["Ga", 0.1667, 0.8333, 0.3676], ["Ga", 0.0, 0.0, 0.3676], ["Ga", 0.1667, 0.3333, 0.3676], ["Ga", 0.3333, 0.6667, 0.3676], ["Ga", 0.3333, 0.1667, 0.3676], ["Ga", 0.5, 0.5, 0.3676], ["Ga", 0.6667, 0.8333, 0.3676], ["Ga", 0.5, 0.0, 0.3676], ["Ga", 0.6667, 0.3333, 0.3676], ["Ga", 0.8333, 0.6667, 0.3676], ["Ga", 0.8333, 0.1667, 0.3676], ["N", 0.1667, 0.6667, 0.3542], ["N", 0.3333, 1.0, 0.3542], ["N", 0.1667, 0.1667, 0.3542], ["N", 0.3333, 0.5, 0.3542], ["N", 0.5, 0.8333, 0.3542], ["N", 0.5, 0.3333, 0.3542], ["N", 0.6667, 0.6667, 0.3542], ["N", 0.8333, 1.0, 0.3542], ["N", 0.6667, 0.1667, 0.3542], ["N", 0.8333, 0.5, 0.3542], ["N", 0.0, 0.8333, 0.3542], ["N", 1.0, 0.3333, 0.3542], ["H", 0.3333, 1.0, 0.333], ["H", 0.1667, 0.1667, 0.333], ["H", 0.3333, 0.5, 0.333], ["H", 0.5, 0.8333, 0.333], ["H", 0.6667, 0.6667, 0.333], ["H", 0.6667, 0.1667, 0.333], ["H", 0.8333, 0.5, 0.333], ["H", 0.0, 0.8333, 0.333], ["H", 1.0, 0.3333, 0.333], ["Ga", 0.0023, 0.4961, 0.9994], ["Ga", 0.1672, 0.8294, 0.9981], ["Ga", 0.9867, 0.9834, 0.0007], ["Ga", 0.1642, 0.3263, 0.0004], ["Ga", 0.3375, 0.6618, 0.0017], ["Ga", 0.3223, 0.1568, 0.0004], ["Ga", 0.503, 0.499, 0.0001], ["Ga", 0.6638, 0.8397, 0.0032], ["Ga", 0.4948, 0.9984, 0.9977], ["Ga", 0.6568, 0.3255, 0.9983], ["Ga", 0.8431, 0.6595, 0.002], ["Ga", 0.8329, 0.1718, 0.9992], ["N", 0.1675, 0.6626, 0.013], ["N", 0.3301, 0.994, 0.0132], ["N", 0.1554, 0.1554, 0.0137], ["N", 0.3345, 0.4932, 0.0138], ["N", 0.4957, 0.8342, 0.0142], ["N", 0.4933, 0.3283, 0.0128], ["N", 0.6728, 0.6691, 0.0123], ["N", 0.8321, 0.0043, 0.0141], ["N", 0.6613, 0.1632, 0.0129], ["N", 0.8303, 0.4876, 0.013], ["N", 0.0032, 0.8273, 0.0144], ["N", 0.0016, 0.3324, 0.0134], ["Ga", 0.1664, 0.6665, 0.0536], ["Ga", 0.3332, 0.9987, 0.0535], ["Ga", 0.1654, 0.1652, 0.0539], ["Ga", 0.3334, 0.4987, 0.0542], ["Ga", 0.4989, 0.8344, 0.0544], ["Ga", 0.4993, 0.3324, 0.0536], ["Ga", 0.6676, 0.6668, 0.0539], ["Ga", 0.8343, 0.0019, 0.0543], ["Ga", 0.6656, 0.1659, 0.0533], ["Ga", 0.8328, 0.4971, 0.0538], ["Ga", 0.0016, 0.8332, 0.0544], ["Ga", 0.0001, 0.3332, 0.0538], ["N", 0.0, 0.5, 0.0673], ["N", 0.1667, 0.8333, 0.0673], ["N", 0.0, 0.0, 0.0673], ["N", 0.1667, 0.3333, 0.0673], ["N", 0.3333, 0.6667, 0.0673], ["N", 0.3333, 0.1667, 0.0673], ["N", 0.5, 0.5, 0.0673], ["N", 0.6667, 0.8333, 0.0673], ["N", 0.5, 0.0, 0.0673], ["N", 0.6667, 0.3333, 0.0673], ["N", 0.8333, 0.6667, 0.0673], ["N", 0.8333, 0.1667, 0.0673], ["Ga", 0.0, 0.5, 0.1081], ["Ga", 0.1667, 0.8333, 0.1081], ["Ga", 0.0, 0.0, 0.1081], ["Ga", 0.1667, 0.3333, 0.1081], ["Ga", 0.3333, 0.6667, 0.1081], ["Ga", 0.3333, 0.1667, 0.1081], ["Ga", 0.5, 0.5, 0.1081], ["Ga", 0.6667, 0.8333, 0.1081], ["Ga", 0.5, 0.0, 0.1081], ["Ga", 0.6667, 0.3333, 0.1081], ["Ga", 0.8333, 0.6667, 0.1081], ["Ga", 0.8333, 0.1667, 0.1081], ["N", 0.1667, 0.6667, 0.1214], ["N", 0.3333, 1.0, 0.1214], ["N", 0.1667, 0.1667, 0.1214], ["N", 0.3333, 0.5, 0.1214], ["N", 0.5, 0.8333, 0.1214], ["N", 0.5, 0.3333, 0.1214], ["N", 0.6667, 0.6667, 0.1214], ["N", 0.8333, 1.0, 0.1214], ["N", 0.6667, 0.1667, 0.1214], ["N", 0.8333, 0.5, 0.1214], ["N", 0.0, 0.8333, 0.1214], ["N", 1.0, 0.3333, 0.1214], ["Ga", 0.1667, 0.6667, 0.1621], ["Ga", 0.3333, 1.0, 0.1621], ["Ga", 0.1667, 0.1667, 0.1621], ["Ga", 0.3333, 0.5, 0.1621], ["Ga", 0.5, 0.8333, 0.1621], ["Ga", 0.5, 0.3333, 0.1621], ["Ga", 0.6667, 0.6667, 0.1621], ["Ga", 0.8333, 1.0, 0.1621], ["Ga", 0.6667, 0.1667, 0.1621], ["Ga", 0.8333, 0.5, 0.1621], ["Ga", 0.0, 0.8333, 0.1621], ["Ga", 1.0, 0.3333, 0.1621], ["N", 0.0, 0.5, 0.1754], ["N", 0.1667, 0.8333, 0.1754], ["N", 0.0, 0.0, 0.1754], ["N", 0.1667, 0.3333, 0.1754], ["N", 0.3333, 0.6667, 0.1754], ["N", 0.3333, 0.1667, 0.1754], ["N", 0.5, 0.5, 0.1754], ["N", 0.6667, 0.8333, 0.1754], ["N", 0.5, 0.0, 0.1754], ["N", 0.6667, 0.3333, 0.1754], ["N", 0.8333, 0.6667, 0.1754], ["N", 0.8333, 0.1667, 0.1754], ["Ga", 0.0, 0.5, 0.2161], ["Ga", 0.1667, 0.8333, 0.2161], ["Ga", 0.0, 0.0, 0.2161], ["Ga", 0.1667, 0.3333, 0.2161], ["Ga", 0.3333, 0.6667, 0.2161], ["Ga", 0.3333, 0.1667, 0.2161], ["Ga", 0.5, 0.5, 0.2161], ["Ga", 0.6667, 0.8333, 0.2161], ["Ga", 0.5, 0.0, 0.2161], ["Ga", 0.6667, 0.3333, 0.2161], ["Ga", 0.8333, 0.6667, 0.2161], ["Ga", 0.8333, 0.1667, 0.2161], ["N", 0.1667, 0.6667, 0.2294], ["N", 0.3333, 1.0, 0.2294], ["N", 0.1667, 0.1667, 0.2294], ["N", 0.3333, 0.5, 0.2294], ["N", 0.5, 0.8333, 0.2294], ["N", 0.5, 0.3333, 0.2294], ["N", 0.6667, 0.6667, 0.2294], ["N", 0.8333, 1.0, 0.2294], ["N", 0.6667, 0.1667, 0.2294], ["N", 0.8333, 0.5, 0.2294], ["N", 0.0, 0.8333, 0.2294], ["N", 1.0, 0.3333, 0.2294], ["H", 0.3333, 1.0, 0.2506], ["H", 0.1667, 0.1667, 0.2506], ["H", 0.3333, 0.5, 0.2506], ["H", 0.5, 0.8333, 0.2506], ["H", 0.6667, 0.6667, 0.2506], ["H", 0.6667, 0.1667, 0.2506], ["H", 0.8333, 0.5, 0.2506], ["H", 0.0, 0.8333, 0.2506], ["H", 1.0, 0.3333, 0.2506], ["Hf", 0.1976, 0.6482, 0.9431], ["Hf", 0.4513, 0.2025, 0.8331], ["O", 0.6913, 0.3512, 0.6253], ["O", 0.0109, 0.2434, 0.6668], ["Dy", 0.8157, 0.3736, 0.9354], ["O", 0.5432, 0.4993, 0.6196], ["O", 0.5338, 0.7035, 0.7287], ["O", 0.9323, 0.2869, 0.7187], ["Dy", 0.4548, 0.1634, 0.9344], ["Dy", 0.9696, 0.8651, 0.6449], ["Dy", 0.5898, 0.0608, 0.8724], ["O", 0.4399, 0.1505, 0.8742], ["Hf", 0.8892, 0.105, 0.6974], ["Dy", 0.6797, 0.0198, 0.9378], ["Dy", 0.6389, 0.2164, 0.708], ["O", 0.535, 0.5318, 0.961], ["O", 0.857, 0.8959, 0.7783], ["O", 0.6877, 0.8058, 0.8428], ["Hf", 0.6661, 0.9633, 0.6447], ["O", 0.1983, 0.4615, 0.7843], ["O", 0.021, 0.4996, 0.6771], ["O", 0.8273, 0.2002, 0.9617], ["O", 0.729, 0.0658, 0.7881], ["O", 0.2887, 0.1243, 0.9633], ["Dy", 0.8655, 0.0118, 0.8168], ["O", 0.4159, 0.3482, 0.8227], ["O", 0.3049, 0.2487, 0.9149], ["O", 0.1697, 0.3109, 0.9625], ["O", 0.9942, 0.4897, 0.6209], ["O", 0.0391, 0.1977, 0.8012], ["O", 0.4955, 0.0101, 0.9591], ["O", 0.7876, 0.1118, 0.8518], ["Dy", 0.3853, 0.7539, 0.7024], ["O", 0.2239, 0.377, 0.6213], ["O", 0.9141, 0.1031, 0.9102], ["O", 0.7422, 0.4064, 0.6832], ["O", 0.8061, 0.1387, 0.6224], ["O", 0.9739, 0.0297, 0.8579], ["O", 0.7722, 0.7375, 0.9143], ["Dy", 0.6384, 0.8696, 0.7591], ["O", 0.5889, 0.1957, 0.753], ["Hf", 0.6864, 0.2182, 0.7903], ["Dy", 0.234, 0.3655, 0.8207], ["Dy", 0.2965, 0.6611, 0.7667], ["O", 0.6726, 0.2985, 0.8313], ["O", 0.6307, 0.3224, 0.9598], ["O", 0.2617, 0.8228, 0.6776], ["Hf", 0.4939, 0.7485, 0.8328], ["O", 0.6165, 0.9117, 0.8968], ["O", 0.6588, 0.8465, 0.9646], ["Hf", 0.7156, 0.7099, 0.9524], ["Hf", 0.9692, 0.931, 0.7446], ["O", 0.4224, 0.8711, 0.8466], ["O", 0.8639, 0.6799, 0.6723], ["Dy", 0.6964, 0.7431, 0.6977], ["O", 0.2561, 0.3207, 0.6831], ["O", 0.3196, 0.1728, 0.6249], ["O", 0.8881, 0.7473, 0.7265], ["O", 0.1813, 0.0026, 0.745], ["Dy", 0.0094, 0.3039, 0.765], ["Hf", 0.9629, 0.2069, 0.8746], ["Dy", 0.9221, 0.588, 0.7032], ["Dy", 0.1808, 0.5784, 0.8757], ["O", 0.8505, 0.5337, 0.9029], ["O", 0.1675, 0.721, 0.9068], ["O", 0.0165, 0.5036, 0.9599], ["O", 0.235, 0.801, 0.7857], ["O", 0.6473, 0.8115, 0.6202], ["O", 0.3372, 0.6849, 0.6192], ["O", 0.2835, 0.5759, 0.6722], ["Dy", 0.9957, 0.7521, 0.9239], ["O", 0.0818, 0.9586, 0.9066], ["O", 0.8317, 0.6732, 0.6204], ["O", 0.7958, 0.944, 0.7258], ["O", 0.0215, 0.0523, 0.6206], ["O", 0.1525, 0.0373, 0.6698], ["O", 0.8459, 0.6438, 0.9632], ["Dy", 0.8526, 0.4825, 0.8601], ["O", 0.4414, 0.8785, 0.7427], ["O", 0.4657, 0.0891, 0.8022], ["O", 0.5811, 0.5582, 0.6723], ["O", 0.1634, 0.2969, 0.8646], ["Dy", 0.364, 0.0004, 0.7623], ["O", 0.3491, 0.6453, 0.9638], ["Dy", 0.4481, 0.6008, 0.6427], ["O", 0.1582, 0.7969, 0.9602], ["Dy", 0.8569, 0.3236, 0.6485], ["O", 0.2402, 0.0424, 0.8353], ["O", 0.0509, 0.1279, 0.7244], ["O", 0.4898, 0.7409, 0.7926], ["Dy", 0.1673, 0.6586, 0.6445], ["O", 0.057, 0.6512, 0.848], ["Dy", 0.7901, 0.8865, 0.8834], ["Hf", 0.1725, 0.2118, 0.6444], ["O", 0.3305, 0.5751, 0.8446], ["O", 0.7179, 0.1132, 0.6799], ["Dy", 0.0961, 0.1057, 0.9404], ["O", 0.4324, 0.1313, 0.6936], ["O", 0.5113, 0.9968, 0.6268], ["O", 0.9676, 0.3912, 0.8764], ["O", 0.8319, 0.941, 0.6691], ["Dy", 0.3432, 0.0138, 0.6519], ["Dy", 0.3392, 0.4407, 0.9363], ["Dy", 0.223, 0.8428, 0.8282], ["O", 0.2309, 0.524, 0.9148], ["Dy", 0.2018, 0.1142, 0.8757], ["O", 0.1966, 0.5553, 0.7266], ["Dy", 0.2518, 0.1503, 0.7068], ["Hf", 0.1368, 0.4189, 0.6939], ["O", 0.1559, 0.8439, 0.6247], ["Hf", 0.698, 0.5182, 0.6464], ["O", 0.5498, 0.8047, 0.6722], ["O", 0.8698, 0.3681, 0.7792], ["O", 0.9404, 0.9265, 0.9635], ["O", 0.6579, 0.1826, 0.912]]}, "structure_after_r2scan": {"lattice_angstrom": [[9.567, 5.524, 0.0], [-9.567, 5.524, 0.0], [0.0, 0.0, 48.072]], "sites_fractional": [["Ga", 0.9991, 0.4998, 0.5831], ["Ga", 0.1663, 0.8377, 0.5853], ["Ga", 0.0056, 0.013, 0.5826], ["Ga", 0.1773, 0.3452, 0.5836], ["Ga", 0.3362, 0.6736, 0.5816], ["Ga", 0.3352, 0.1719, 0.5859], ["Ga", 0.5078, 0.5004, 0.5821], ["Ga", 0.6663, 0.8309, 0.582], ["Ga", 0.5041, 0.0017, 0.5865], ["Ga", 0.6706, 0.3366, 0.5859], ["Ga", 0.8345, 0.6697, 0.582], ["Ga", 0.8336, 0.165, 0.5843], ["N", 0.1649, 0.6706, 0.5704], ["N", 0.3367, 0.0033, 0.5728], ["N", 0.1741, 0.1759, 0.57], ["N", 0.3428, 0.5083, 0.5696], ["N", 0.5038, 0.8405, 0.5697], ["N", 0.503, 0.3308, 0.5708], ["N", 0.6695, 0.6686, 0.5686], ["N", 0.8337, 0.0007, 0.5701], ["N", 0.6679, 0.1693, 0.5717], ["N", 0.8335, 0.5013, 0.5701], ["N", 0.0031, 0.8413, 0.5709], ["N", 0.0027, 0.3327, 0.571], ["Ga", 0.1659, 0.6675, 0.5298], ["Ga", 0.3344, 0.0007, 0.531], ["Ga", 0.1685, 0.1684, 0.5297], ["Ga", 0.3347, 0.5009, 0.5293], ["Ga", 0.5007, 0.8352, 0.5295], ["Ga", 0.5004, 0.3321, 0.5301], ["Ga", 0.6669, 0.6669, 0.5288], ["Ga", 0.8334, 0.0003, 0.5296], ["Ga", 0.6662, 0.167, 0.5307], ["Ga", 0.8326, 0.4994, 0.5297], ["Ga", 0.0009, 0.8346, 0.53], ["Ga", 0.0003, 0.3328, 0.5301], ["N", 0.0, 0.5, 0.5163], ["N", 0.1667, 0.8333, 0.5163], ["N", 0.0, 0.0, 0.5163], ["N", 0.1667, 0.3333, 0.5163], ["N", 0.3333, 0.6667, 0.5163], ["N", 0.3333, 0.1667, 0.5163], ["N", 0.5, 0.5, 0.5163], ["N", 0.6667, 0.8333, 0.5163], ["N", 0.5, 0.0, 0.5163], ["N", 0.6667, 0.3333, 0.5163], ["N", 0.8333, 0.6667, 0.5163], ["N", 0.8333, 0.1667, 0.5163], ["Ga", 0.0, 0.5, 0.4756], ["Ga", 0.1667, 0.8333, 0.4756], ["Ga", 0.0, 0.0, 0.4756], ["Ga", 0.1667, 0.3333, 0.4756], ["Ga", 0.3333, 0.6667, 0.4756], ["Ga", 0.3333, 0.1667, 0.4756], ["Ga", 0.5, 0.5, 0.4756], ["Ga", 0.6667, 0.8333, 0.4756], ["Ga", 0.5, 0.0, 0.4756], ["Ga", 0.6667, 0.3333, 0.4756], ["Ga", 0.8333, 0.6667, 0.4756], ["Ga", 0.8333, 0.1667, 0.4756], ["N", 0.1667, 0.6667, 0.4623], ["N", 0.3333, 1.0, 0.4623], ["N", 0.1667, 0.1667, 0.4623], ["N", 0.3333, 0.5, 0.4623], ["N", 0.5, 0.8333, 0.4623], ["N", 0.5, 0.3333, 0.4623], ["N", 0.6667, 0.6667, 0.4623], ["N", 0.8333, 1.0, 0.4623], ["N", 0.6667, 0.1667, 0.4623], ["N", 0.8333, 0.5, 0.4623], ["N", 0.0, 0.8333, 0.4623], ["N", 1.0, 0.3333, 0.4623], ["Ga", 0.1667, 0.6667, 0.4216], ["Ga", 0.3333, 1.0, 0.4216], ["Ga", 0.1667, 0.1667, 0.4216], ["Ga", 0.3333, 0.5, 0.4216], ["Ga", 0.5, 0.8333, 0.4216], ["Ga", 0.5, 0.3333, 0.4216], ["Ga", 0.6667, 0.6667, 0.4216], ["Ga", 0.8333, 1.0, 0.4216], ["Ga", 0.6667, 0.1667, 0.4216], ["Ga", 0.8333, 0.5, 0.4216], ["Ga", 0.0, 0.8333, 0.4216], ["Ga", 1.0, 0.3333, 0.4216], ["N", 0.0, 0.5, 0.4083], ["N", 0.1667, 0.8333, 0.4083], ["N", 0.0, 0.0, 0.4083], ["N", 0.1667, 0.3333, 0.4083], ["N", 0.3333, 0.6667, 0.4083], ["N", 0.3333, 0.1667, 0.4083], ["N", 0.5, 0.5, 0.4083], ["N", 0.6667, 0.8333, 0.4083], ["N", 0.5, 0.0, 0.4083], ["N", 0.6667, 0.3333, 0.4083], ["N", 0.8333, 0.6667, 0.4083], ["N", 0.8333, 0.1667, 0.4083], ["Ga", 0.0, 0.5, 0.3676], ["Ga", 0.1667, 0.8333, 0.3676], ["Ga", 0.0, 0.0, 0.3676], ["Ga", 0.1667, 0.3333, 0.3676], ["Ga", 0.3333, 0.6667, 0.3676], ["Ga", 0.3333, 0.1667, 0.3676], ["Ga", 0.5, 0.5, 0.3676], ["Ga", 0.6667, 0.8333, 0.3676], ["Ga", 0.5, 0.0, 0.3676], ["Ga", 0.6667, 0.3333, 0.3676], ["Ga", 0.8333, 0.6667, 0.3676], ["Ga", 0.8333, 0.1667, 0.3676], ["N", 0.1667, 0.6667, 0.3542], ["N", 0.3333, 1.0, 0.3542], ["N", 0.1667, 0.1667, 0.3542], ["N", 0.3333, 0.5, 0.3542], ["N", 0.5, 0.8333, 0.3542], ["N", 0.5, 0.3333, 0.3542], ["N", 0.6667, 0.6667, 0.3542], ["N", 0.8333, 1.0, 0.3542], ["N", 0.6667, 0.1667, 0.3542], ["N", 0.8333, 0.5, 0.3542], ["N", 0.0, 0.8333, 0.3542], ["N", 1.0, 0.3333, 0.3542], ["H", 0.3333, 1.0, 0.333], ["H", 0.1667, 0.1667, 0.333], ["H", 0.3333, 0.5, 0.333], ["H", 0.5, 0.8333, 0.333], ["H", 0.6667, 0.6667, 0.333], ["H", 0.6667, 0.1667, 0.333], ["H", 0.8333, 0.5, 0.333], ["H", 0.0, 0.8333, 0.333], ["H", 1.0, 0.3333, 0.333], ["Ga", 0.0014, 0.4965, 0.9995], ["Ga", 0.1658, 0.8296, 0.9981], ["Ga", 0.9853, 0.9828, 0.0005], ["Ga", 0.1635, 0.3268, 0.0003], ["Ga", 0.3362, 0.6625, 0.0013], ["Ga", 0.3206, 0.1567, 0.0001], ["Ga", 0.5018, 0.5, 0.9996], ["Ga", 0.6629, 0.841, 0.0028], ["Ga", 0.4935, 0.9993, 0.9977], ["Ga", 0.6551, 0.3257, 0.9986], ["Ga", 0.8419, 0.6591, 0.0014], ["Ga", 0.832, 0.1728, 0.9992], ["N", 0.1668, 0.6632, 0.0129], ["N", 0.3289, 0.9945, 0.0131], ["N", 0.1541, 0.1555, 0.0134], ["N", 0.334, 0.4943, 0.0135], ["N", 0.4947, 0.8345, 0.0139], ["N", 0.4918, 0.3291, 0.0126], ["N", 0.6721, 0.6699, 0.012], ["N", 0.8314, 0.0048, 0.0138], ["N", 0.6604, 0.1636, 0.0129], ["N", 0.8294, 0.488, 0.0129], ["N", 0.0015, 0.8269, 0.0141], ["N", 0.001, 0.3329, 0.0134], ["Ga", 0.1664, 0.6666, 0.0536], ["Ga", 0.333, 0.9987, 0.0535], ["Ga", 0.165, 0.1652, 0.0538], ["Ga", 0.3333, 0.4989, 0.054], ["Ga", 0.4987, 0.8345, 0.0543], ["Ga", 0.4989, 0.3325, 0.0535], ["Ga", 0.6676, 0.667, 0.0537], ["Ga", 0.8341, 0.0021, 0.0542], ["Ga", 0.6654, 0.1659, 0.0533], ["Ga", 0.8327, 0.4974, 0.0538], ["Ga", 0.0014, 0.8331, 0.0543], ["Ga", 0.0001, 0.3333, 0.0538], ["N", 0.0, 0.5, 0.0673], ["N", 0.1667, 0.8333, 0.0673], ["N", 0.0, 0.0, 0.0673], ["N", 0.1667, 0.3333, 0.0673], ["N", 0.3333, 0.6667, 0.0673], ["N", 0.3333, 0.1667, 0.0673], ["N", 0.5, 0.5, 0.0673], ["N", 0.6667, 0.8333, 0.0673], ["N", 0.5, 0.0, 0.0673], ["N", 0.6667, 0.3333, 0.0673], ["N", 0.8333, 0.6667, 0.0673], ["N", 0.8333, 0.1667, 0.0673], ["Ga", 0.0, 0.5, 0.1081], ["Ga", 0.1667, 0.8333, 0.1081], ["Ga", 0.0, 0.0, 0.1081], ["Ga", 0.1667, 0.3333, 0.1081], ["Ga", 0.3333, 0.6667, 0.1081], ["Ga", 0.3333, 0.1667, 0.1081], ["Ga", 0.5, 0.5, 0.1081], ["Ga", 0.6667, 0.8333, 0.1081], ["Ga", 0.5, 0.0, 0.1081], ["Ga", 0.6667, 0.3333, 0.1081], ["Ga", 0.8333, 0.6667, 0.1081], ["Ga", 0.8333, 0.1667, 0.1081], ["N", 0.1667, 0.6667, 0.1214], ["N", 0.3333, 1.0, 0.1214], ["N", 0.1667, 0.1667, 0.1214], ["N", 0.3333, 0.5, 0.1214], ["N", 0.5, 0.8333, 0.1214], ["N", 0.5, 0.3333, 0.1214], ["N", 0.6667, 0.6667, 0.1214], ["N", 0.8333, 1.0, 0.1214], ["N", 0.6667, 0.1667, 0.1214], ["N", 0.8333, 0.5, 0.1214], ["N", 0.0, 0.8333, 0.1214], ["N", 1.0, 0.3333, 0.1214], ["Ga", 0.1667, 0.6667, 0.1621], ["Ga", 0.3333, 1.0, 0.1621], ["Ga", 0.1667, 0.1667, 0.1621], ["Ga", 0.3333, 0.5, 0.1621], ["Ga", 0.5, 0.8333, 0.1621], ["Ga", 0.5, 0.3333, 0.1621], ["Ga", 0.6667, 0.6667, 0.1621], ["Ga", 0.8333, 1.0, 0.1621], ["Ga", 0.6667, 0.1667, 0.1621], ["Ga", 0.8333, 0.5, 0.1621], ["Ga", 0.0, 0.8333, 0.1621], ["Ga", 1.0, 0.3333, 0.1621], ["N", 0.0, 0.5, 0.1754], ["N", 0.1667, 0.8333, 0.1754], ["N", 0.0, 0.0, 0.1754], ["N", 0.1667, 0.3333, 0.1754], ["N", 0.3333, 0.6667, 0.1754], ["N", 0.3333, 0.1667, 0.1754], ["N", 0.5, 0.5, 0.1754], ["N", 0.6667, 0.8333, 0.1754], ["N", 0.5, 0.0, 0.1754], ["N", 0.6667, 0.3333, 0.1754], ["N", 0.8333, 0.6667, 0.1754], ["N", 0.8333, 0.1667, 0.1754], ["Ga", 0.0, 0.5, 0.2161], ["Ga", 0.1667, 0.8333, 0.2161], ["Ga", 0.0, 0.0, 0.2161], ["Ga", 0.1667, 0.3333, 0.2161], ["Ga", 0.3333, 0.6667, 0.2161], ["Ga", 0.3333, 0.1667, 0.2161], ["Ga", 0.5, 0.5, 0.2161], ["Ga", 0.6667, 0.8333, 0.2161], ["Ga", 0.5, 0.0, 0.2161], ["Ga", 0.6667, 0.3333, 0.2161], ["Ga", 0.8333, 0.6667, 0.2161], ["Ga", 0.8333, 0.1667, 0.2161], ["N", 0.1667, 0.6667, 0.2294], ["N", 0.3333, 1.0, 0.2294], ["N", 0.1667, 0.1667, 0.2294], ["N", 0.3333, 0.5, 0.2294], ["N", 0.5, 0.8333, 0.2294], ["N", 0.5, 0.3333, 0.2294], ["N", 0.6667, 0.6667, 0.2294], ["N", 0.8333, 1.0, 0.2294], ["N", 0.6667, 0.1667, 0.2294], ["N", 0.8333, 0.5, 0.2294], ["N", 0.0, 0.8333, 0.2294], ["N", 1.0, 0.3333, 0.2294], ["H", 0.3333, 1.0, 0.2506], ["H", 0.1667, 0.1667, 0.2506], ["H", 0.3333, 0.5, 0.2506], ["H", 0.5, 0.8333, 0.2506], ["H", 0.6667, 0.6667, 0.2506], ["H", 0.6667, 0.1667, 0.2506], ["H", 0.8333, 0.5, 0.2506], ["H", 0.0, 0.8333, 0.2506], ["H", 1.0, 0.3333, 0.2506], ["Hf", 0.1938, 0.6483, 0.9428], ["Hf", 0.4486, 0.2047, 0.8329], ["O", 0.6923, 0.3527, 0.6251], ["O", 0.0103, 0.2445, 0.6666], ["Dy", 0.813, 0.3763, 0.9363], ["O", 0.5422, 0.5002, 0.6195], ["O", 0.5329, 0.7028, 0.7293], ["O", 0.9351, 0.2873, 0.7191], ["Dy", 0.4527, 0.1678, 0.9344], ["Dy", 0.9708, 0.8644, 0.6454], ["Dy", 0.5904, 0.068, 0.8723], ["O", 0.4356, 0.1522, 0.874], ["Hf", 0.8898, 0.105, 0.6972], ["Dy", 0.6748, 0.0228, 0.9379], ["Dy", 0.6363, 0.2123, 0.7083], ["O", 0.5318, 0.535, 0.9604], ["O", 0.8552, 0.8984, 0.7783], ["O", 0.6878, 0.8123, 0.8434], ["Hf", 0.6659, 0.964, 0.6448], ["O", 0.194, 0.4638, 0.7846], ["O", 0.0205, 0.5001, 0.6774], ["O", 0.8257, 0.2023, 0.9617], ["O", 0.7315, 0.072, 0.7877], ["O", 0.285, 0.1236, 0.9631], ["Dy", 0.8624, 0.0137, 0.817], ["O", 0.4169, 0.3506, 0.8207], ["O", 0.3005, 0.2485, 0.915], ["O", 0.1693, 0.3132, 0.9622], ["O", 0.9936, 0.4882, 0.621], ["O", 0.0378, 0.2015, 0.8022], ["O", 0.4934, 0.014, 0.959], ["O", 0.7866, 0.1149, 0.8518], ["Dy", 0.385, 0.754, 0.7024], ["O", 0.2231, 0.3747, 0.6212], ["O", 0.9158, 0.1113, 0.9095], ["O", 0.7402, 0.4021, 0.6835], ["O", 0.8057, 0.1391, 0.6225], ["O", 0.9729, 0.0334, 0.8575], ["O", 0.7678, 0.7375, 0.9141], ["Dy", 0.6384, 0.8729, 0.7592], ["O", 0.5865, 0.196, 0.7532], ["Hf", 0.6828, 0.2198, 0.7906], ["Dy", 0.2357, 0.3697, 0.8211], ["Dy", 0.3005, 0.6622, 0.7665], ["O", 0.6692, 0.2963, 0.8318], ["O", 0.6271, 0.3229, 0.9601], ["O", 0.2642, 0.8236, 0.6773], ["Hf", 0.4939, 0.7533, 0.8334], ["O", 0.6154, 0.9173, 0.8968], ["O", 0.6576, 0.85, 0.9641], ["Hf", 0.7148, 0.713, 0.9523], ["Hf", 0.9671, 0.9312, 0.7445], ["O", 0.4185, 0.8726, 0.847], ["O", 0.8649, 0.6763, 0.672], ["Dy", 0.6959, 0.7438, 0.6981], ["O", 0.2548, 0.3192, 0.6833], ["O", 0.3183, 0.1713, 0.6248], ["O", 0.8848, 0.7485, 0.726], ["O", 0.1793, 0.001, 0.7448], ["Dy", 0.0033, 0.3047, 0.7664], ["Hf", 0.9665, 0.2109, 0.8735], ["Dy", 0.916, 0.583, 0.7034], ["Dy", 0.1835, 0.5915, 0.8752], ["O", 0.8601, 0.5344, 0.9024], ["O", 0.17, 0.7295, 0.907], ["O", 0.0141, 0.5038, 0.9601], ["O", 0.2377, 0.8024, 0.7848], ["O", 0.6456, 0.812, 0.6202], ["O", 0.3349, 0.6839, 0.6191], ["O", 0.2826, 0.5751, 0.6721], ["Dy", 0.9941, 0.7537, 0.9242], ["O", 0.0718, 0.9583, 0.9064], ["O", 0.8313, 0.675, 0.6201], ["O", 0.7938, 0.9454, 0.7257], ["O", 0.0211, 0.0511, 0.6207], ["O", 0.1545, 0.0367, 0.6697], ["O", 0.8413, 0.6409, 0.9625], ["Dy", 0.8561, 0.4862, 0.8591], ["O", 0.446, 0.8834, 0.7422], ["O", 0.4621, 0.0883, 0.8023], ["O", 0.5831, 0.5608, 0.6722], ["O", 0.1681, 0.2948, 0.8643], ["Dy", 0.3636, 0.001, 0.7619], ["O", 0.346, 0.6469, 0.9632], ["Dy", 0.4497, 0.6046, 0.6429], ["O", 0.1533, 0.7963, 0.9601], ["Dy", 0.8559, 0.3243, 0.649], ["O", 0.2384, 0.0459, 0.8347], ["O", 0.05, 0.1234, 0.7233], ["O", 0.4915, 0.7452, 0.7932], ["Dy", 0.1662, 0.6579, 0.6447], ["O", 0.0582, 0.6609, 0.8476], ["Dy", 0.7913, 0.8937, 0.884], ["Hf", 0.1718, 0.2112, 0.6445], ["O", 0.3318, 0.5786, 0.8448], ["O", 0.7171, 0.1119, 0.68], ["Dy", 0.0928, 0.1071, 0.9403], ["O", 0.4328, 0.1306, 0.693], ["O", 0.5109, 0.9957, 0.6265], ["O", 0.9786, 0.3991, 0.8715], ["O", 0.8328, 0.9398, 0.6692], ["Dy", 0.3434, 0.0135, 0.6518], ["Dy", 0.3353, 0.4425, 0.9357], ["Dy", 0.2241, 0.8485, 0.8272], ["O", 0.222, 0.5228, 0.9143], ["Dy", 0.1999, 0.114, 0.8758], ["O", 0.2019, 0.5596, 0.7263], ["Dy", 0.2522, 0.1491, 0.7068], ["Hf", 0.1369, 0.4196, 0.6942], ["O", 0.1556, 0.8429, 0.6247], ["Hf", 0.6972, 0.5192, 0.6459], ["O", 0.5502, 0.804, 0.6723], ["O", 0.865, 0.3715, 0.7798], ["O", 0.937, 0.9246, 0.9632], ["O", 0.6567, 0.1879, 0.9119]]}, "definitions": "The barrier for holes is the channel's valence edge less the insulator's, and that for electrons is the insulator's conduction edge less the channel's. By our own rule, the glass's valence edge passes over one filled level for every 20 anions, which in oxides usually puts it 0.2 to 0.7 eV under the highest, and with nitrogen can put it further. Its conduction edge passes over up to as many empty levels that are spread over fewer than ten atoms.", "run_times": ["r²SCAN and HSE06 on the channel's crystal in our DFT code (4 atoms): 11 s on 16 vCPUs (Intel Xeon).", "melt, quench and vibrations of the glass with PET-MAD, 6 runs (98 atoms): 1,525 to 2,389 s each on 4 vCPUs (AMD EPYC).", "r²SCAN relaxation of the glass in our DFT code, 6 runs (98 atoms): 122 to 829 s each on 16 vCPUs (AMD EPYC).", "levels of the glass in our DFT code, once with HSE06 and twice with dielectric-dependent PBE0, 6 runs (98 atoms): 315 to 816 s each on 16 vCPUs (AMD EPYC, Intel Xeon).", "melt and quench of the insulator on the channel with PET-MAD, 10 runs (283 atoms): 979 to 1,652 s each on 16 vCPUs (AMD EPYC, Intel Xeon).", "r²SCAN relaxation of the stack in our DFT code, 10 runs (373 atoms): 483 to 778 s each on 16 vCPUs (Intel Xeon)."]}